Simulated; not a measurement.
{"title": "The residual resistivity of W (bcc) with Ta on sites of W, 12.0 for each 100 of all its sites", "composition, at.%": {"W": 88.0, "Ta": 12.0}, "the perfect crystal": "W (bcc), Im-3m (229)", "series": ["The residual resistivity of W (bcc) with Ta on sites of W", "The residual resistivity of W (bcc) with defects, about 12 for each 100 of all the crystal's sites", "The residual resistivity of metals with Ta on sites of the host, about 12 for each 100 of all the crystal's sites"], "method": "The Kubo–Greenwood formula, summed by our own script on the levels and velocities of plane-wave PAW DFT in VASP 6.6.1, in r²SCAN, PBEsol and LDA, all on structures that PBEsol relaxed at 400 eV on 2×2×2 k-points. Each method has one self-consistent run on each cell, on 8 other inequivalent k-points, at 400 eV, with a Gaussian smearing of 0.1 eV and the PBE PAW datasets Ta and W. The runs have no spin, and no moments were tried. A periodic cell conducts perfectly by itself, so each one's conductivity, as a mean over directions, was summed with an added scattering rate η of 0.1 to 0.5 eV (a Lorentzian's half width), and fitted to 1/(ρ + aη) + cη. The result is the cells' mean ρ, and the extrapolation is our own. The atoms are at rest, so it leaves out phonons, as well as grain boundaries, surfaces, spin–orbit coupling and localisation beyond the cell.", "structures found by": "Three supercells of different shapes each had 200 W sites. In each, 24 random W atoms were replaced by Ta. Each cell was shaken and relaxed on the learned potential PET-MAD, and PBEsol then relaxed its atoms and its cell. The disorder is frozen in, and wasn't annealed. We didn't calculate whether the crystal would hold so much, or would hold it in this form, so a real film may instead have other defects, clusters or a second phase.", "our tests": "We compared about 680 of our results with about 3 defects for each 100 sites, in PBEsol, with the dilute limit by another method and program, which they needn't match exactly. In hosts with ample carriers, about 530 defects with no spin gave a median of 0.99 times that limit, with four fifths between 0.78 and 1.22 times, and all between 0.3 and 2.5. Another 70 weak scatterers, whose limit is under 5 µΩ·cm, gave 0.8 to 2.3 times, and 34 that were run with spin 0.2 to 1.9. In semimetals and other hosts with few carriers, 46 gave 0.1 to 3.3 times. That leaves out the cases that we call unresolved and ten whose guests lay in another place, and no larger amount was compared. The functionals share these errors, so their spread is no bound on them.", "lab check": "This method narrowly passed its lab check on crystals. r²SCAN (or PBEsol, for three with moments) was off by a factor of 1.32 on average, where our limit for passing is 1.35, against the measured residual resistivities of 21 crystals with 2 to 26% of vacancies or solutes. It gave 0.6 to 1.3 times the measured value, but 3.5 times for one nitride whose perfect crystal is unstable. It put in the right order all ten pairs that differ only in amount, and whose measured values differ by over 20%. None had interstitials or exchanged atoms, and none was of NiAl, TiN, Ru, Mo, Rh or Ir.", "doubts": ["Spin–orbit coupling, which these values lack, raised the resistivity of a lone defect of their sort by 30% in our other runs.", "Some of these results are doubtful; see the notes after them."], "results": {"r²SCAN": {"the residual resistivity, in µΩ·cm": 4.4, "the same from each cell alone, µΩ·cm": [5.0, 4.6, 3.5], "the same from η of 0.2 to 0.6 eV, µΩ·cm": 5.6, "the same for the perfect crystal, which should give zero, µΩ·cm": 0.1, "states at the Fermi level, per eV and atom": 0.34, "the perfect crystal's states there": 0.4}, "PBEsol": {"the residual resistivity, in µΩ·cm": 4.1, "the same from each cell alone, µΩ·cm": [4.6, 4.3, 3.4], "the same from η of 0.2 to 0.6 eV, µΩ·cm": 5.2, "the same for the perfect crystal, which should give zero, µΩ·cm": 0.1, "states at the Fermi level, per eV and atom": 0.37, "the perfect crystal's states there": 0.44}, "LDA": {"the residual resistivity, in µΩ·cm": 4.1, "the same from each cell alone, µΩ·cm": [4.5, 4.6, 3.1], "the same from η of 0.2 to 0.6 eV, µΩ·cm": 5.2, "the same for the perfect crystal, which should give zero, µΩ·cm": 0.1, "states at the Fermi level, per eV and atom": 0.37, "the perfect crystal's states there": 0.45}}, "the methods' range, as % of their mean": 7, "the resistivity over the number of defects for each 100 of all the sites, µΩ·cm": {"r²SCAN": 0.37, "PBEsol": 0.34, "LDA": 0.34}, "each element's rough share of the states at the Fermi level within the atoms' spheres, in r²SCAN, %": {"W": 87, "Ta": 13}, "the relaxed cells, in PBEsol": {"density, g/cm³": 19.4, "the perfect crystal's density, g/cm³": 19.7, "swelling over the perfect crystal with as many sites, % by volume (unsure by 0.5 points or more)": 1.1, "the largest principal strain of any cell against the perfect crystal, at equal volumes, % (unsure by up to 2 points)": 0.1, "rms move of the atoms from their sites, Å": 0.02, "shortest and typical distance from an atom of the first element to the nearest of the second, Å": {"Ta–Ta": [2.75, 2.96], "Ta–W": [2.71, 2.73], "W–W": [2.69, 2.71]}}, "the first cell": {"vectors, Å": [[-3.154, -6.312, -12.629], [3.154, -12.62, 6.313], [-14.196, -1.577, 4.737]], "atoms, Å": [["Ta", -1.59, -14.21, -7.9], ["Ta", -12.63, -12.62, -6.31], ["Ta", -12.62, -18.93, 0.0], ["Ta", -9.46, -15.77, -3.15], ["Ta", -14.19, -14.19, -1.56], ["Ta", -9.46, -9.46, -6.32], ["Ta", -1.59, -7.9, -7.91], ["Ta", 0.0, -12.62, -3.15], ["Ta", -6.31, -15.78, 3.15], ["Ta", -0.01, -12.63, 0.0], ["Ta", -14.19, -7.86, -1.58], ["Ta", -12.6, -9.47, 0.01], ["Ta", -3.17, -6.32, -3.16], ["Ta", -3.16, -12.62, 3.16], ["Ta", -12.63, -9.45, 3.15], ["Ta", -11.04, -11.06, 4.74], ["Ta", -3.16, -6.31, 0.0], ["Ta", -6.31, -12.63, 6.31], ["Ta", -9.46, -6.31, 3.16], ["Ta", -6.31, -6.31, 3.15], ["Ta", -1.58, -1.58, -1.58], ["Ta", -9.46, -12.63, 9.47], ["Ta", -6.3, -9.47, 6.31], ["Ta", -1.58, -7.88, 4.74], ["W", -9.45, -18.94, -3.15], ["W", -7.85, -17.36, -4.72], ["W", -6.31, -15.78, -6.31], ["W", -6.3, -18.93, -3.16], ["W", -4.72, -17.36, -4.73], ["W", -3.16, -15.8, -6.29], ["W", -1.58, -17.36, -4.73], ["W", -14.2, -14.2, -4.73], ["W", -14.21, -17.35, -1.57], ["W", -12.61, -15.78, -3.16], ["W", -11.04, -14.18, -4.72], ["W", -9.46, -12.62, -6.31], ["W", -7.86, -11.04, -7.89], ["W", -6.31, -9.46, -9.47], ["W", -4.74, -7.89, -11.05], ["W", -11.02, -17.35, -1.56], ["W", -7.86, -14.18, -4.73], ["W", -6.32, -12.61, -6.3], ["W", -4.73, -11.04, -7.89], ["W", -3.17, -9.47, -9.48], ["W", -7.87, -17.36, -1.57], ["W", -6.3, -15.78, -3.15], ["W", -4.73, -14.2, -4.73], ["W", -3.16, -12.61, -6.3], ["W", -1.59, -11.03, -7.9], ["W", -4.73, -17.35, -1.58], ["W", -3.16, -15.78, -3.15], ["W", -1.6, -14.22, -4.73], ["W", -0.01, -15.77, -3.14], ["W", -15.77, -9.47, -6.32], ["W", -14.17, -7.9, -7.89], ["W", -14.2, -11.04, -4.74], ["W", -12.61, -9.46, -6.32], ["W", -11.04, -7.87, -7.9], ["W", -12.6, -12.61, -3.17], ["W", -11.04, -11.04, -4.71], ["W", -7.88, -7.87, -7.9], ["W", -6.32, -6.31, -9.47], ["W", -12.6, -15.79, 0.01], ["W", -11.04, -14.19, -1.57], ["W", -9.46, -12.62, -3.15], ["W", -7.87, -11.05, -4.73], ["W", -6.31, -9.46, -6.31], ["W", -4.74, -7.88, -7.9], ["W", -3.18, -6.31, -9.47], ["W", -11.03, -17.34, 1.59], ["W", -9.45, -15.77, 0.0], ["W", -7.87, -14.19, -1.57], ["W", -6.31, -12.62, -3.16], ["W", -4.74, -11.04, -4.73], ["W", -3.18, -9.47, -6.31], ["W", -7.89, -17.36, 1.57], ["W", -6.3, -15.77, 0.0], ["W", -4.73, -14.2, -1.58], ["W", -3.17, -12.62, -3.15], ["W", -1.6, -11.03, -4.73], ["W", -3.16, -15.78, 0.0], ["W", -1.6, -14.22, -1.58], ["W", -0.01, -15.77, 0.0], ["W", -14.18, -7.88, -4.74], ["W", -12.61, -6.31, -6.31], ["W", -14.2, -11.05, -1.58], ["W", -12.61, -9.47, -3.17], ["W", -11.04, -7.88, -4.73], ["W", -9.46, -6.31, -6.32], ["W", -12.6, -12.61, -0.01], ["W", -11.02, -11.05, -1.58], ["W", -9.46, -9.46, -3.16], ["W", -7.88, -7.88, -4.73], ["W", -6.32, -6.31, -6.32], ["W", -4.74, -4.74, -7.89], ["W", -12.6, -15.79, 3.17], ["W", -11.04, -14.2, 1.58], ["W", -9.45, -12.62, 0.0], ["W", -7.88, -11.04, -1.58], ["W", -6.31, -9.47, -3.16], ["W", -4.75, -7.9, -4.75], ["W", -3.17, -6.3, -6.3], ["W", -9.46, -15.78, 3.16], ["W", -7.9, -14.19, 1.57], ["W", -6.31, -12.62, -0.01], ["W", -4.74, -11.05, -1.58], ["W", -3.17, -9.47, -3.16], ["W", -1.58, -7.9, -4.74], ["W", -4.74, -14.2, 1.56], ["W", -3.17, -12.63, 0.0], ["W", -1.61, -11.03, -1.58], ["W", -0.02, -9.48, -3.15], ["W", -1.58, -14.22, 1.58], ["W", 1.59, -14.2, 1.59], ["W", -15.78, -6.3, -3.17], ["W", -12.6, -6.3, -3.17], ["W", -11.02, -7.88, -1.6], ["W", -9.46, -6.31, -3.16], ["W", -7.88, -4.74, -4.75], ["W", -12.61, -12.62, 3.15], ["W", -11.02, -11.06, 1.58], ["W", -9.45, -9.47, -0.01], ["W", -7.89, -7.89, -1.58], ["W", -6.32, -6.31, -3.16], ["W", -4.74, -4.73, -4.75], ["W", -11.04, -14.21, 4.73], ["W", -9.45, -12.63, 3.15], ["W", -7.88, -11.05, 1.57], ["W", -6.31, -9.47, -0.01], ["W", -4.75, -7.91, -1.58], ["W", -1.58, -4.71, -4.74], ["W", -9.46, -15.78, 6.31], ["W", -7.9, -14.21, 4.73], ["W", -6.31, -12.62, 3.15], ["W", -4.74, -11.04, 1.56], ["W", -3.17, -9.47, -0.01], ["W", -1.57, -7.9, -1.58], ["W", -4.72, -14.21, 4.74], ["W", -1.58, -11.03, 1.58], ["W", -0.01, -9.47, 0.01], ["W", -1.57, -14.2, 4.75], ["W", -0.01, -12.62, 3.15], ["W", 1.58, -11.05, 1.6], ["W", -14.2, -4.73, -1.58], ["W", -14.22, -7.87, 1.58], ["W", -12.61, -6.29, 0.0], ["W", -11.05, -4.74, -1.57], ["W", -11.03, -7.88, 1.56], ["W", -9.46, -6.31, 0.0], ["W", -7.88, -4.75, -1.58], ["W", -6.31, -3.16, -3.16], ["W", -9.45, -9.46, 3.14], ["W", -7.88, -7.91, 1.55], ["W", -6.31, -6.31, -0.01], ["W", -4.75, -4.72, -1.58], ["W", -3.16, -3.17, -3.17], ["W", -11.04, -14.21, 7.88], ["W", -9.46, -12.63, 6.32], ["W", -7.9, -11.05, 4.71], ["W", -6.31, -9.47, 3.15], ["W", -4.73, -7.9, 1.57], ["W", -1.56, -4.71, -1.58], ["W", -7.88, -14.22, 7.89], ["W", -4.72, -11.04, 4.72], ["W", -3.17, -9.48, 3.15], ["W", -1.57, -7.89, 1.59], ["W", -0.02, -6.3, 0.01], ["W", -3.15, -12.63, 6.32], ["W", -1.57, -11.04, 4.75], ["W", -0.01, -9.48, 3.15], ["W", -0.01, -12.62, 6.33], ["W", 1.58, -11.05, 4.74], ["W", -14.19, -4.73, 1.57], ["W", -12.61, -6.3, 3.16], ["W", -11.05, -4.72, 1.57], ["W", -9.46, -3.16, 0.0], ["W", -12.63, -9.46, 6.32], ["W", -11.06, -7.9, 4.74], ["W", -7.89, -4.72, 1.55], ["W", -6.31, -3.16, 0.0], ["W", -11.05, -11.05, 7.87], ["W", -9.45, -9.46, 6.32], ["W", -7.88, -7.9, 4.73], ["W", -4.73, -4.71, 1.58], ["W", -3.17, -3.16, 0.01], ["W", -7.9, -11.05, 7.89], ["W", -4.71, -7.88, 4.74], ["W", -3.17, -6.3, 3.15], ["W", -1.57, -4.72, 1.59], ["W", 0.0, -3.16, 0.01], ["W", -0.01, -6.29, 3.14], ["W", -12.62, -3.16, 3.15], ["W", -12.62, -6.3, 6.31], ["W", -11.07, -4.71, 4.73], ["W", -9.46, -3.15, 3.16], ["W", -7.87, -1.59, 1.59], ["W", -7.89, -4.71, 4.74], ["W", -6.31, -3.15, 3.15], ["W", -4.73, -1.57, 1.58], ["W", -0.01, -0.01, 0.01]]}, "notes_on_the_results": {"doubts": ["In r²SCAN, PBEsol and LDA a higher range of η moves the value by over 20%."]}, "run_times": ["relaxations with the learned potential PET-MAD, and not DFT, 4 runs (200 atoms): 13 to 27 s each on 4 vCPUs (AMD EPYC, Intel Xeon).", "PBEsol relaxation, in VASP, 4 runs (200 atoms): 775 to 1,561 s each on 32 vCPUs (AMD EPYC, Intel Xeon).", "r²SCAN single point with optical matrix elements, in VASP, 6 runs (200 atoms): 2,029 to 3,292 s each on 32 vCPUs (AMD EPYC, Intel Xeon).", "PBEsol single point with optical matrix elements, in VASP, 6 runs (200 atoms): 1,462 to 2,215 s each on 32 vCPUs (AMD EPYC, Intel Xeon).", "LDA single point with optical matrix elements, in VASP, 6 runs (200 atoms): 1,051 to 2,683 s each on 32 vCPUs (AMD EPYC, Intel Xeon)."]}